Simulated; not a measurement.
{"formula": "SrVOF5", "space_group": "Pbcm", "property": "electronic permittivity and Born charges", "method": {"name": "HSE06 perturbation theory, with the ions held, on the structure from r²SCAN", "program": "dft", "known_error": "In our tests of HSE06 on 19 crystals without moments, the electronic permittivity was typically 2% from the measured one, and at worst 35% too low."}, "notes": ["The indices and the reflectance, at normal incidence, hold well below the gap and above the vibrations, and the polarisability is by Clausius and Mossotti's relation. A single permittivity is a mean over directions, and the single index and the reflectance follow from the mean electronic permittivity. The principal indices are listed lowest first, and the birefringence is their spread.", "Tensors have x along a and y in the plane of a and b, and a Born tensor is that of the atom at its site's listed position, with a row for each direction of the field. An element's sites are numbered in the structure's order.", "The structure's stability wasn't tested in HSE06.", "The remaining notes are on the crystal's structure and ground state.", "In our tests on thirteen oxides of pentavalent V, the gap in r²SCAN was from 13% narrower than the measured one to 30% wider, and more often wider."], "values": {"electronic_permittivity": 2.45, "refractive_index": 1.56, "principal_refractive_indices": [1.561, 1.565, 1.567], "birefringence": 0.006, "reflectance_below_the_gap": 0.048, "electronic_polarisability_Å3_per_formula_unit": 8.37, "electronic_permittivity_tensor": [[2.45, 0, 0], [0, 2.44, 0], [0, 0, 2.46]], "born_charges_e": [{"site": "Sr", "mean": 2.69, "tensor": [[2.53, 0, 0], [0, 2.6, -0.09], [0, -0.08, 2.93]]}, {"site": "V", "mean": 4.12, "tensor": [[4.0, 0.3, 0], [0.16, 4.06, 0], [0, 0, 4.31]]}, {"site": "O", "mean": -0.95, "tensor": [[-1.28, -0.72, 0], [-0.68, -1.08, 0], [0, 0, -0.48]]}, {"site": "F1", "mean": -1.26, "tensor": [[-1.28, 0.35, 0], [0.4, -1.15, 0], [0, 0, -1.34]]}, {"site": "F2", "mean": -1.16, "tensor": [[-1.09, 0.48, -0.61], [0.41, -1.03, 0.49], [-0.59, 0.49, -1.36]]}, {"site": "F3", "mean": -1.14, "tensor": [[-0.89, -0.33, 0.24], [-0.3, -1.18, 0.66], [0.29, 0.65, -1.35]]}]}, "structure": {"cell": {"a": 4.754, "b": 9.703, "c": 9.34}, "sites": [["Sr", "4c", 0.0039, 0.25, 0], ["V", "4d", 0.3953, 0.5487, 0.25], ["O", "4d", 0.3532, 0.9441, 0.25], ["F", "4d", 0.0515, 0.6883, 0.25], ["F", "8e", 0.1778, 0.0315, 0.6105], ["F", "8e", 0.5132, 0.6694, 0.1108]], "relaxed_in": "r²SCAN", "starting_structure": "a guess, made by putting other elements into another crystal's structure, and relaxing or resizing it with learned potentials"}, "ground_state": {"method": "r²SCAN", "program": "dft", "energy_above_hull_meV_per_atom": 0, "magnetic_order": "none"}, "run_times": {"this_property": ["HSE06 single point (32 atoms, 12 k-points): 39 s on 16 vCPUs (Intel Xeon).", "HSE06 DFPT permittivity and Born charges with their ground state (32 atoms, 12 k-points, further k-points of its own for the field's response): 90 s on 32 vCPUs (Intel Xeon).", "Together these used 58 vCPU-minutes."]}}